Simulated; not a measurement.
{"formula": "La2YPt4Ga3", "space_group": "P-4m2", "property": "orbital make-up of the electronic states", "method": {"name": "r²SCAN, with Löwdin's projections of the states", "program": "our DFT code", "known_error": "In our tests on 61 crystals, our DFT code and VASP agreed within 0.05 eV on a centre and 1 point on a share nine times in ten, but another choice of orbitals often changes a share by 10 to 60% of itself, and typically moves a centre by 0.1 eV, or by 0.3 for an early metal's d and 0.7 for a metal's p."}, "notes": ["Our DFT code projects the states on free atoms' orbitals, made orthogonal by Löwdin's method, and our own script averages over energy, so counts and shares are approximate.", "A shell's centre is the mean energy of the middle 80% of its filled states, over all its element's atoms, and its marks are the means around their 10% and 90% points. Its count includes its share of the bonds, so a formally empty shell has one too.", "Energies are from the Fermi level, and states are counted down to −12 eV, or −17 for La 5d, Y 4d, Ga 4s and Ga 4p. A shell may have gaps between its marks, so its centre is a mean and needn't be a level. Weight in a distant band can pull a mark far out, and the centre too.", "Densities of states are of both spins, and are converged to about 5%, except beside narrow peaks and in dips. Those at the Fermi level are averaged over about 0.1 eV, so beside a steep edge they take in its tail.", "The rest of the states lies in shells that aren't named, such as most elements' outer s, or in no orbital, as between the atoms. Most metals' empty p shells aren't projected on, so their neighbours' counts and shares take in part of that weight.", "The d shells of La and Y are wide enough to take in part of the neighbours' states, so their weight in the filled states and at the Fermi level can be too high.", "The f shell of La is empty in the free atom, so its count is mixed in from other states, and its weight in the filled states and at the Fermi level depends much on the projection.", "These states are calculated without spin–orbit coupling, which would split Pt 5d."], "structure": {"cell": {"a": 4.313, "c": 11.248}, "sites": [["La", "2g", 0, 0.5, 0.2709], ["Y", "1a", 0, 0, 0], ["Pt", "1c", 0.5, 0.5, 0.5], ["Pt", "1d", 0, 0, 0.5], ["Pt", "2g", 0, 0.5, 0.8421], ["Ga", "1b", 0.5, 0.5, 0], ["Ga", "2g", 0, 0.5, 0.6192]], "relaxed_in": "r²SCAN", "starting_structure": "a calculated one from the Alexandria database"}, "values": {"filled_shells": {"La 5d": {"electrons_per_atom": 2.0, "centre_eV": -2.66, "lower_mark_eV": -6.5, "upper_mark_eV": -0.3}, "La 4f": {"electrons_per_atom": 0.2, "centre_eV": -2.2, "lower_mark_eV": -4.6, "upper_mark_eV": -0.2}, "Y 4d": {"electrons_per_atom": 2.1, "centre_eV": -2.69, "lower_mark_eV": -5.7, "upper_mark_eV": -0.3}, "Pt 5d": {"electrons_per_atom": 8.9, "centre_eV": -3.59, "lower_mark_eV": -5.0, "upper_mark_eV": -2.3}, "Ga 4s": {"electrons_per_atom": 1.2, "centre_eV": -6.85, "lower_mark_eV": -8.6, "upper_mark_eV": -1.9}, "Ga 4p": {"electrons_per_atom": 2.2, "centre_eV": -3.01, "lower_mark_eV": -5.6, "upper_mark_eV": -0.4}}, "states_at_the_fermi_level_per_eV_per_atom": 0.58, "mean_states_per_eV_per_atom_in_ranges_from_the_fermi_level": {"−1.5 to 0 eV": 0.47, "−0.3 to 0 eV": 0.67, "0 to 0.3 eV": 0.55, "0 to 1.5 eV": 0.61}, "shares_at_the_fermi_level_percent": {"Pt 5d": 26, "La 5d": 25, "Ga 4p": 25, "Y 4d": 10, "La 4f": 3, "Ga 4s": 2, "the rest": 10}, "states_at_the_fermi_level_per_eV_per_atom_of_its_element": {"La 5d": 0.71, "La 4f": 0.087, "Y 4d": 0.58, "Pt 5d": 0.37, "Ga 4s": 0.042, "Ga 4p": 0.47}}, "ground_state": {"method": "r²SCAN", "program": "our DFT code", "energy_above_hull_meV_per_atom": 77, "magnetic_order": "none"}, "notes_on_the_results": {"notes": ["Within 1.5 eV of the Fermi level the density of states, per eV and atom and averaged over about 0.1 eV, is highest (0.97) at +0.60 eV. It stays above half of that from −0.72 to +1.13 eV. Within 1.5 eV of the Fermi level it is lowest (0.21) at −1.35 eV."]}, "run_times": {"this_property": ["Our DFT code, r²SCAN single point with density of states (10 atoms, 256 k-points, 1,350-point k-mesh for the density of states): 75 s on 16 vCPUs (Intel Xeon)."]}}